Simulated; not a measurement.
{"formula": "Li2TlAlO4", "space_group": "I-42m", "property": "orbital make-up of the electronic states", "method": {"name": "r²SCAN, with Löwdin's projections of the states", "program": "our DFT code", "known_error": "In our tests on 61 crystals, our DFT code and VASP agreed within 0.05 eV on a centre and 1 point on a share nine times in ten, but another choice of orbitals often changes a share by 10 to 60% of itself, and typically moves a centre by 0.1 eV, or by 0.3 for an early metal's d and 0.7 for a metal's p."}, "notes": ["Our DFT code projects the states on free atoms' orbitals, made orthogonal by Löwdin's method, and our own script averages over energy, so counts and shares are approximate.", "A shell's centre is the mean energy of the middle 80% of its filled states, over all its element's atoms, and its marks are the means around their 10% and 90% points. Its count includes its share of the bonds, so a formally empty shell has one too.", "What a shell has below the lowest energy that is counted, as in the 2s bands of N, O and F, is left out, so its count can be short.", "Energies are from the valence-band top, and states are counted down to −12 eV, or −17 for Tl 6s. A shell may have gaps between its marks, so its centre is a mean and needn't be a level. Weight in a distant band can pull a mark far out, and the centre too.", "The shares of the highest filled and the lowest empty state are means over any states that are degenerate with them. Those within 0.3 eV can differ, since a flatter band nearby can outweigh that state.", "These states are calculated without spin–orbit coupling, which would split Tl 6p.", "The remaining notes are on the crystal's structure and ground state.", "The gap in r²SCAN is typically 20 to 30% too narrow, by our tests."], "caution": "Some of these results are doubtful; see the notes after them.", "values": {"filled_shells": {"Tl 6s": {"electrons_per_atom": 0.8, "centre_eV": -4.89, "lower_mark_eV": -5.3, "upper_mark_eV": -3.3}, "Tl 6p": {"electrons_per_atom": 0.8, "centre_eV": -2.26, "lower_mark_eV": -3.7, "upper_mark_eV": -0.9}, "Al 3p": {"electrons_per_atom": 0.7, "centre_eV": -2.56, "lower_mark_eV": -5.5, "upper_mark_eV": -1.3}, "O 2p": {"electrons_per_atom": 5.1, "centre_eV": -1.48, "lower_mark_eV": -3.8, "upper_mark_eV": -0.3}}, "shares_within_0.3_eV_of_the_valence_band_top_percent": {"O 2p": 94, "Tl 6p": 1, "the rest": 5}, "shares_within_0.3_eV_of_the_conduction_band_bottom_percent": {"O 2p": 32, "Tl 6s": 25, "Tl 6p": 1, "the rest": 42}, "shares_of_the_highest_filled_state_percent": {"O 2p": 93, "Tl 6p": 2, "the rest": 6}, "shares_of_the_lowest_empty_state_percent": {"O 2p": 29, "Tl 6s": 25, "the rest": 46}}, "structure": {"cell": {"a": 4.655, "c": 8.484}, "sites": [["Li", "4d", 0, 0.5, 0.25], ["Tl", "2a", 0, 0, 0], ["Al", "2b", 0, 0, 0.5], ["O", "8i", 0.2148, 0.2148, 0.3743]], "relaxed_in": "r²SCAN", "starting_structure": "a calculated one from the Alexandria database"}, "ground_state": {"method": "r²SCAN", "program": "our DFT code", "energy_above_hull_meV_per_atom": 37, "magnetic_order": "none"}, "notes_on_the_results": {"notes": ["The rest of the states lies in shells that aren't named, such as most elements' outer s, or in no orbital, as between the atoms. At the conduction-band bottom it is so large that the named shells are a poor description. Most metals' empty p shells aren't projected on, so their neighbours' counts and shares take in part of that weight."]}, "run_times": {"this_property": ["Our DFT code, r²SCAN single point with density of states (8 atoms, 6×6×6 k-mesh, 14×14×14 k-mesh for the density of states): 14 s on 16 vCPUs (Intel Xeon)."]}}